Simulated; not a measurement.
{"formula": "C6H8CdCl2N2", "space_group": "P2_1/m", "property": "lattice thermal conductivity", "of": {"temperature_K": 600}, "method": {"name": "the phonons' Boltzmann equation with three-phonon, four-phonon and isotope scattering, and wave-like tunnelling between branches, on forces from r²SCAN+rVV10", "program": "The DFT code, phono3py 4.13 and FourPhonon 1.3, with our own scripts for the force constants", "known_error": "In our tests near 300 K, some in PBEsol, crystals that were too anharmonic for this method or had imaginary modes came out at 0.3 to 4 times the measured value."}, "notes": ["An element's sites are numbered in the order in which the structure lists them.", "Wavevectors q are in the reciprocal axes of the conventional cell.", "The remaining notes are on the crystal's structure and ground state.", "The gap in r²SCAN+rVV10 is typically 20 to 30% too narrow, by our tests."], "caution": "Some of these results are doubtful; see the notes after them.", "values": {"conductivity_W_per_m_K": null}, "structure": {"cell": {"a": 6.062, "b": 7.517, "c": 9.954, "beta": 107.63}, "sites": [["N", "4f", 0.3421, 0.0587, 0.1892], ["H", "4f", 0.1741, 0.0848, 0.6068], ["H", "4f", 0.2546, 0.5779, 0.4105], ["H", "4f", 0.4015, 0.5655, 0.2211], ["H", "4f", 0.459, 0.1149, 0.1467], ["Cd", "2a", 0, 0, 0], ["C", "4f", 0.2119, 0.1576, 0.5224], ["C", "4f", 0.2573, 0.0663, 0.4125], ["C", "4f", 0.3074, 0.1568, 0.3034], ["Cl", "2e", 0.1135, 0.25, 0.8499], ["Cl", "2e", 0.7607, 0.25, 0.0827]], "relaxed_in": "r²SCAN+rVV10", "starting_structure": "a measured one from the Crystallography Open Database"}, "ground_state": {"method": "r²SCAN+rVV10", "program": "dft", "energy_above_hull_meV_per_atom": 137, "magnetic_order": "none"}, "notes_on_the_results": {"notes": ["The conductivity isn't settled, since the calculation gives its phonons a mean width of 32.2% of their frequencies, counting none as over 100%, which is too wide for the method, whose limit is 8%. That width may be the method's error, since the crystal has stiff bonds, with phonons up to 3520 cm⁻¹, and where such bonds swing, as in a molecular ion, this method can overstate four-phonon scattering. Without four-phonon scattering, whose calculated rates are unsure once they are so high, the mean width would be 5.4%. The fitted force constants give no imaginary phonon.", "Much of the heat would pass by tunnelling between modes, which this method overestimates in a crystal of weakly bound layers, chains or molecules. The solution itself came to 2.17 W/(m K), as a mean over directions. That and the figures below may be far off, and count as no values. In our tests, crystals that were too anharmonic mostly came out at 0.4 to 0.9 times their measured conductivities, but CuI at 4 times. The force constants were fitted to the forces in 70 randomly displaced supercells, with Born charges found by perturbation theory with r²SCAN.", "By direction, the solution came to 1.44 W/(m K) along a, 3.38 along b and 2.20 along c, and its principal values are 0.61, 2.51 and 3.38. The lowest lies 24° from the normal to b and c. The lowest isn't settled, since much of it is tunnelling between modes, which this method overestimates across weakly bound layers or chains. The middle principal value, 2.51, may be too high, since 94% of it is tunnelling between modes, which this method overestimates across weakly bound chains or molecules.", "The heat capacity is 2.36 MJ/(m³ K). In displacements as large as classical thermal motion's, the cubic forces are 18% of the harmonic ones. The strongest bonds set that figure, which says little of a loosely held atom. Over all the modes, most of which carry little heat, the phonons' widths are on average 32.2% of their frequencies, and would be 5.4% without four-phonon scattering. Four-phonon collisions make 42% of the scattering of those that carry the heat.", "Half of the heat is carried by phonons below 33 cm⁻¹, and nine tenths below 146, in a spectrum that reaches 3520 and whose widest gap runs from 1671 to 3161. Half is carried by free paths of over 2.8 nm, in modes that hold 0.62% of the heat capacity. Half is carried by phonons that are faster than 1.5 km/s, and half by those that live longer than 1.6 ps. These medians follow whichever modes still carry the heat, so more scattering can raise them.", "By frequency, in steps of 20 cm⁻¹ from zero, the shares of the heat are 19, 46, 8, 7, 3, 3, 3, 3, 2 and 2%, with 5% above 200. By branch, counted from the lowest at each wavevector, the first 6 carry 20, 30, 20, 2, 4 and 2%, and the other 108 together 23%.", "These are the 8 modes with the largest shares of the heat on this mesh of 105 wavevectors, each with its number of equivalent wavevectors, its frequency, speed and lifetime, and their joint share: branch 3 at q = (0, 1/5, 0), ×2, 34 cm⁻¹, 3.4 km/s, 3.9 ps, 8.7%; branch 2 at q = (1/7, 1/5, 0), ×4, 24 cm⁻¹, 2.3 km/s, 3.5 ps, 6.0%; branch 3 at q = (1/7, 0, 0), ×2, 27 cm⁻¹, 3.3 km/s, 3.2 ps, 5.8%; branch 2 at q = (0, 1/5, 1/3), ×4, 32 cm⁻¹, 2.1 km/s, 2.3 ps, 3.9%; branch 2 at q = (0, 1/5, 0), ×2, 14 cm⁻¹, 1.7 km/s, 6.8 ps, 3.7%; branch 2 at q = (1/7, 1/5, −1/3), ×4, 35 cm⁻¹, 2.8 km/s, 1.1 ps, 3.1%; branch 2 at q = (1/7, 0, −1/3), ×2, 19 cm⁻¹, 1.5 km/s, 4.7 ps, 2.8%; branch 1 at q = (1/7, 1/5, 0), ×4, 18 cm⁻¹, 1.5 km/s, 3.1 ps, 2.3%. The modes nearest Γ also stand for the longer waves that the mesh misses, so their shares, and those of the lowest frequencies, depend on the mesh. The four-phonon rates are sampled at random, so the lifetime and share of a mode that is scattered mostly that way can be far off.", "It would be 10% higher without four-phonon scattering, the same with one isotope of each element, and the same by relaxation times. Tunnelling between modes gives 93% of it, or 2.0 W/(m K), which is left out of the shares of the heat above. In grains of 100 nm, whose walls scatter every phonon, it is 2.16 W/(m K), or 100% as much. That includes 2.0 W/(m K) of tunnelling, which was calculated again with the walls' scattering added to the modes' widths. Of the heat in those grains, tunnelling aside, half is carried below 33 cm⁻¹ and nine tenths below 155, and the lowest three branches carry 68%. Tunnelling isn't calculated again for the mean values without four-phonon scattering and with one isotope of each element, but is held at 2.0 W/(m K).", "By the fitted force constants, the lowest optical mode at Γ is 49 cm⁻¹, moving the atoms mostly along a, with 71% of its kinetic energy on Cd and 10% on C; and the lowest mode of the waves that double the cell, at q = (1/2, 0, 0), is 18 cm⁻¹, moving the atoms mostly along b, with 47% of its kinetic energy on Cd, 24% on C (12% on C1) and 23% on Cl (12% on Cl1 and 11% on Cl2). Under 40 cm⁻¹ the fit can be off by tens of cm⁻¹, and can hide a weak instability. A mode can be low because its atoms are heavy, so these shares needn't show which atom is held most loosely.", "At 600 K its phonons are strongly damped. Heat then also shifts their frequencies, which is left out, and can change the value by a third or more. The widths and the four-phonon share may be too high, and the conductivity too low, since the crystal has stiff bonds, with phonons up to 3520 cm⁻¹, and where such bonds swing, as in a molecular ion, this method can overstate four-phonon scattering. Hydrogen's zero-point motion is large, and its effect on the force constants is left out. In our test, r²SCAN gave LiH 1.5 times its measured conductivity, and NaH 3 times a pressed pellet's.", "In its harmonic spectrum, by frozen waves, a mode at Γ or on the zone's boundary is too soft, beside the calculation's noise, to be sure of its frequency or that it's real."]}, "run_times": {"this_property": ["Drawing of randomly displaced supercells: 6 s on 4 vCPUs (AMD EPYC).", "r²SCAN+rVV10 single point, 74 runs: from 7 s (114 atoms, 2 k-points) to 24 s (190 atoms, 6 k-points) on 16 vCPUs (AMD EPYC), summing to 16 min.", "r²SCAN DFPT permittivity and Born charges with their ground state (38 atoms, 24 k-points, further k-points of its own for the field's response): 20 s on 16 vCPUs (AMD EPYC).", "phono3py and FourPhonon, phonon Boltzmann transport with three-phonon scattering and randomly sampled four-phonon processes, after a fit of force constants to given forces (38 atoms, 105 three-phonon q-points): 12 min on 16 vCPUs (AMD EPYC).", "Together these used 7.7 vCPU-hours."]}}